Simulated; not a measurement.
{"formula": "La4YSc3Se8", "space_group": "R-3m", "property": "plasma frequency and Fermi velocity", "method": {"name": "r²SCAN", "program": "The DFT code and BoltzTraP2 26.3.1", "known_error": "In our tests on 28 metals, its plasma frequencies missed the measured ones by 13% in the median and were mostly too high, most of all in the magnets Fe and FeSn, at 1.7 and 2.6 times the measured."}, "notes": ["BoltzTraP2 interpolated the bands from 9224 irreducible k-points. The sums over the Fermi surface are at 300 K, without spin–orbit coupling. The plasma frequency is Drude's, unscreened. All electrons are taken to have one mean free path λ, which isn't calculated. Correlations that make electrons heavier are left out."], "structure": {"cell": {"a": 8.124, "c": 20.73}, "sites": [["La", "3a", 0, 0, 0], ["La", "9e", 0.5, 0, 0], ["Y", "3b", 0, 0, 0.5], ["Sc", "9d", 0.5, 0, 0.5], ["Se", "6c", 0, 0, 0.2385], ["Se", "18h", 0.1628, 0.8372, 0.0934]], "relaxed_in": "r²SCAN", "starting_structure": "a calculated one from the Alexandria database"}, "values": {"plasma_frequency_eV": 4.64, "rms_fermi_velocity_1e5_m_per_s": 6.12, "resistivity_times_mean_free_path_1e-16_ohm_m2": 15.0, "lowest_plasma_frequency_eV": 4.51, "highest_plasma_frequency_eV": 4.9, "resistivity_times_mean_free_path_along_best_axis_1e-16_ohm_m2": 13.4, "resistivity_times_mean_free_path_along_worst_axis_1e-16_ohm_m2": 15.9}, "ground_state": {"method": "r²SCAN", "program": "dft", "energy_above_hull_meV_per_atom": 37, "magnetic_order": "none"}, "notes_on_the_results": {"notes": ["The plasma frequency is 4.51 eV in the ab plane and 4.90 along c, with a root mean square of 4.64. On their own k-mesh, these sums have 0.54 states per eV and atom at the Fermi level.", "The resistivity times λ is 15.9 × 10⁻¹⁶ Ω m² in the ab plane and 13.4 along c, with a harmonic mean of 15.0."]}, "run_times": {"this_property": ["r²SCAN single point with band energies, 22 runs (16 atoms, 5×5×5 k-mesh): from 17 s (bands at 32 k-points) to 3.2 min (bands at 1,153 k-points) on 16 vCPUs (Intel Xeon), summing to 38 min.", "BoltzTraP2, band interpolation and Boltzmann transport, 5 runs (16 atoms, 10 bands): from 4 s (32 irreducible k-points) to 16 s (1,156 irreducible k-points) on 4 vCPUs (AMD EPYC), summing to 36 s.", "BoltzTraP2, band interpolation and Boltzmann transport, 2 runs (16 atoms, 10 bands): 43 s (3,281 irreducible k-points) and 5.8 min (9,224 irreducible k-points) on 32 vCPUs (AMD EPYC).", "Together these used 14 vCPU-hours."]}}